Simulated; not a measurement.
{"formula": "MgSn2O3", "space_group": "Pnma", "property": "electric field gradients and quadrupole couplings", "method": {"name": "r²SCAN", "program": "dft", "known_error": "In our tests on 74 crystals, 83 quadrupole couplings of various elements lay typically 10% from the measured ones, and within 25% four times in five, though small ones can be far off."}, "notes": ["The gradients are for atoms at rest. Vzz is the tensor's principal value of largest size. A coupling is the size of eQVzz/h, for the isotope's tabulated quadrupole moment Q (Stone, IAEA, INDC(NDS)-0833, 2021). A site's number counts its element's sites in the structure's order.", "Spin–orbit coupling is left out, which can move the gradients at and beside Sn. In our tests it moved some heavy elements' by next to nothing, and Bi's in Bi₂Se₃ by over half.", "The remaining notes are on the crystal's structure and ground state.", "The gap in r²SCAN is typically 20 to 30% too narrow, by our tests."], "structure": {"cell": {"a": 6.298, "b": 3.62, "c": 16.485}, "sites": [["Mg", "4c", 0.2205, 0.25, 0.1681], ["Sn", "4c", 0.2677, 0.25, 0.5037], ["Sn", "4c", 0.3571, 0.25, 0.8326], ["O", "4c", 0.0409, 0.25, 0.2675], ["O", "4c", 0.088, 0.25, 0.0513], ["O", "4c", 0.1771, 0.25, 0.6346]], "relaxed_in": "r²SCAN", "starting_structure": "a calculated one from the Open Quantum Materials Database"}, "values": {"sites": {"Mg": {"Vzz_1e21_V_per_m2": 1.94, "asymmetry": 0.06, "Vzz_axis": "at 75° to its shortest bond (to O)", "isotope": "25Mg", "quadrupole_coupling_size_MHz": 9.32, "highest_NQR_line_MHz": 2.79}, "Sn1": {"Vzz_1e21_V_per_m2": -18.2, "asymmetry": 0.13}, "Sn2": {"Vzz_1e21_V_per_m2": -23.0, "asymmetry": 0.43}, "O1": {"Vzz_1e21_V_per_m2": 5.46, "asymmetry": 0.5, "isotope": "17O", "quadrupole_coupling_size_MHz": 3.38, "highest_NQR_line_MHz": 0.971}, "O2": {"Vzz_1e21_V_per_m2": -3.49, "asymmetry": 0.34, "isotope": "17O", "quadrupole_coupling_size_MHz": 2.16, "highest_NQR_line_MHz": 0.633}, "O3": {"Vzz_1e21_V_per_m2": -4.06, "asymmetry": 0.74, "isotope": "17O", "quadrupole_coupling_size_MHz": 2.51, "highest_NQR_line_MHz": 0.694}}}, "ground_state": {"method": "r²SCAN", "program": "dft", "energy_above_hull_meV_per_atom": 101, "magnetic_order": "none"}, "notes_on_the_results": {"notes": ["Among the atoms of Mg, Vzz lies along 2 different directions."]}, "run_times": {"this_property": ["r²SCAN single point with electric field gradients (24 atoms, 100 k-points): 24 s on 4 vCPUs (AMD EPYC)."]}}